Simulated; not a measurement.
{"formula": "BiTiS2", "space_group": "P2/c", "property": "plasma frequency and Fermi velocity", "method": {"name": "r²SCAN", "program": "The DFT code and BoltzTraP2 26.3.1", "known_error": "In our tests on 28 metals, its plasma frequencies missed the measured ones by 13% in the median and were mostly too high, most of all in the magnets Fe and FeSn, at 1.7 and 2.6 times the measured."}, "notes": ["The sums over the Fermi surface are at 300 K, without spin–orbit coupling. The plasma frequency is Drude's, unscreened. All electrons are taken to have one mean free path λ, which isn't calculated. Correlations that make electrons heavier are left out."], "caution": "Some of these results are doubtful; see the notes after them.", "structure": {"cell": {"a": 8.785, "b": 3.442, "c": 5.996, "beta": 103.54}, "sites": [["Bi", "2e", 0, 0.1925, 0.25], ["Ti", "2f", 0.5, 0.7485, 0.25], ["S", "4g", 0.3338, 0.2463, 0.3601]], "relaxed_in": "r²SCAN", "starting_structure": "a calculated one from the Alexandria database"}, "values": {"plasma_frequency_eV": 4.78, "rms_fermi_velocity_1e5_m_per_s": 5.89, "resistivity_times_mean_free_path_1e-16_ohm_m2": 14.2, "lowest_plasma_frequency_eV": 3.96, "highest_plasma_frequency_eV": 5.17, "resistivity_times_mean_free_path_along_best_axis_1e-16_ohm_m2": 12.6, "resistivity_times_mean_free_path_along_worst_axis_1e-16_ohm_m2": 18.1}, "ground_state": {"method": "r²SCAN", "program": "dft", "energy_above_hull_meV_per_atom": 33, "magnetic_order": "none"}, "notes_on_the_results": {"notes": ["The plasma frequency is 5.17 eV along c, 5.09 along b and 3.96 normal to the bc plane, with a root mean square of 4.78. On their own k-mesh, these sums have 0.55 states per eV and atom at the Fermi level.", "The resistivity times λ is 12.6 × 10⁻¹⁶ Ω m² along c, 13.1 along b and 18.1 normal to the bc plane, with a harmonic mean of 14.2.", "A check of the slopes at some points suggests that the interpolation makes the plasma frequency about 5% too low."]}, "run_times": {"this_property": ["r²SCAN single point with band energies, 21 runs (8 atoms, 280 k-points): from 9 s (bands at 130 k-points) to 30 s (bands at 2,007 k-points) on 16 vCPUs (AMD EPYC), summing to 7.2 min.", "BoltzTraP2, band interpolation and Boltzmann transport, 4 runs (8 atoms, 5 bands): from 8 s (130 irreducible k-points) to 36 s (2,324 irreducible k-points) on 4 vCPUs (AMD EPYC), summing to 63 s.", "BoltzTraP2, band interpolation and Boltzmann transport, 2 runs (8 atoms, 5 bands): 2.3 min (6,669 irreducible k-points) and 8.9 min (14,050 irreducible k-points) on 32 vCPUs.", "Together these used 8.0 vCPU-hours."]}}